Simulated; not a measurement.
{"formula": "CdTe", "space_group": "F-43m", "property": "a first look at the mean thermal expansion and, from orthorhombic up, each axis's", "method": {"name": "quasi-harmonic phonons in a learned potential, starting from the crystal as relaxed in r²SCAN+rVV10", "program": "the learned potential PET-OMat", "settings": {"potential": "PET-OMat"}, "run_in": "PET-OMat", "in_general": "The potential, not DFT, relaxes the crystal, whose phonons are calculated with it pulled and pushed. Grüneisen's relation gives the expansion, at the volume of 0 K. A potential's phonons can change erratically with strain. Which axis expands most is often wrong. The potential gives the forces and stresses. Our own scripts relax the crystal and take its compliance and force constants by finite differences, phonopy interpolates those, and the scripts sum over the modes."}, "values": {"mean_linear_thermal_expansion_at_300_K_by_a_learned_potential_in_10⁻⁶/K": null, "mean_linear_thermal_expansion_from_300_to_1000_K_by_a_learned_potential_in_10⁻⁶/K": null, "mean_Grüneisen_parameter_at_300_K_by_a_learned_potential": null, "thermal_pressure_coefficient_at_300_K_by_a_learned_potential_in_MPa/K": null, "Reuss_bulk_modulus_at_300_K_by_a_learned_potential_in_GPa": null, "heat_capacity_at_constant_pressure_at_300_K_by_a_learned_potential_in_J/(K·mol_of_atoms)": null, "thermal_expansion_along_a_at_300_K_by_a_learned_potential_in_10⁻⁶/K": null, "thermal_expansion_along_b_at_300_K_by_a_learned_potential_in_10⁻⁶/K": null, "thermal_expansion_along_c_at_300_K_by_a_learned_potential_in_10⁻⁶/K": null}, "structure": {"cell": {"a": 6.52}, "sites": [["Cd", "4a", 0, 0, 0], ["Te", "4c", 0.25, 0.25, 0.25]], "relaxed_in": "r²SCAN+rVV10", "starting_structure": "a measured one from the Crystallography Open Database"}, "notes_on_the_results": {"notes": ["Thermal expansion, quasi-harmonic to first order, in the learned potential PET-OMat, which learned PBE. The potential itself relaxed the crystal, to 36.35 Å³ per atom, and every value here is for that structure, which DFT didn't relax. The expansion isn't settled, since some modes change so steeply with strain that the approximation fails by 300 K, as it does near a soft mode or in a very anharmonic crystal. Taken at face value it gives a mean linear coefficient of 0.5 × 10⁻⁶/K. The numbers that follow may be far off, and aren't counted as results. The phonons are on a dense mesh, with the crystal pulled and pushed a little. It leaves out electrons, spins, defects, melting and other changes of phase, and any anharmonicity beyond the modes' shift with strain.", "At 300 K the mean linear coefficient is 0.5 × 10⁻⁶/K. The mean coefficient is −1.7 at 100 K, 0.1 at 200 K, 0.7 at 400 K, 0.7 at 500 K, 0.8 at 700 K, 0.8 at 1000 K and 0.8 at 1300 K, and averages 0.7 from 300 to 1000 K. The modes and the stiffness are kept as at 0 K, so a real crystal's coefficient usually rises further when hot.", "At 300 K the coefficient is the mean Grüneisen parameter, 0.05, times the heat capacity, 1.11 J/(K cm³), over three times the bulk modulus, 34.5 GPa by Reuss's bound, all at the volume that zero-point motion gives at 0 K. The first two multiply to the thermal pressure coefficient, by which the pressure rises at fixed volume: 0.05 MPa/K.", "The lowest third of the modes, at 35 cm⁻¹ on average and with 58% of their kinetic energy on Cd, have a Grüneisen parameter of −2.89, and add −10.5 × 10⁻⁶/K to the mean coefficient. For the middle third (108 cm⁻¹, 50% on Cd) those are 1.26 and 4.5, and for the highest (136 cm⁻¹, 59% on Te) 1.85 and 6.6.", "Modes with a negative Grüneisen parameter, which stiffen as the crystal swells, take 10.7 × 10⁻⁶/K from the mean coefficient, which is 95% of what the rest adds. They lie at 33 cm⁻¹ on average, with 58% of their kinetic energy on Cd.", "Zero-point motion changes the static crystal's volume by +0.24%, and warming to 300 K by a further −0.13%. That takes the bulk modulus from the static crystal's 34.8 GPa to 34.7. The heat capacity at 300 K is 24.4 J/(K·mol of atoms) at constant volume, and 24.4 at constant pressure."]}, "run_times": {"this_calculation": ["The learned potential PET-OMat, relaxation (2 atoms): 9 s on 4 vCPUs (AMD EPYC).", "The learned potential PET-OMat, relaxation, and quasi-harmonic phonons in supercells (2-atom unit cell): 20 s on 4 vCPUs (AMD EPYC).", "Together these used 1.9 vCPU-minutes."]}}